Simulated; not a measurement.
{"formula": "ZnSn(BO3)2", "space_group": "R-3", "property": "phonon spectrum", "method": {"name": "harmonic phonons by finite displacements in r²SCAN", "program": "The DFT code for the forces and phonopy 4.13 for the interpolation, with our own scripts for the force constants and sums", "known_error": "In our tests of r²SCAN on insulators without moments, the highest optical frequency at Γ, without any longitudinal shift, was typically 1.3% from the measured one (91 crystals) and the entropy at 298 K 1.2% (62), with nine in ten within about 6 and 4%, but one soft polar mode was 30% too low."}, "notes": ["The force constants are from frozen waves at 8 distinct wavevectors, on a superlattice that is at least 14 Å across.", "The LO–TO splitting is from Born charges and ε∞ found by perturbation theory with r²SCAN.", "The optical frequencies at Γ are without the shift of the longitudinal modes.", "The sums over the modes are given whether or not the crystal survives to each temperature, and leave out anharmonicity and thermal expansion.", "An instability between the calculated wavevectors could be missed, as could a weak one to a uniform strain.", "The Debye temperature is that of a Debye spectrum with the same mean frequency, and can lie far from the usual one, which rests on the sound waves.", "The dispersion's lines are in the reciprocal axes of the conventional cell, and run from Γ up to the wave that doubles the primitive cell. A point with * is interpolated, which is least sure for the lowest branches, and can make a real mode imaginary. At ζ = 0 the longitudinal modes have their shift for that direction.", "Wavevectors q are in the reciprocal axes of the conventional cell.", "The values leave out spin–orbit coupling.", "The remaining notes are on the crystal's structure and ground state.", "The gap in r²SCAN is typically 20 to 30% too narrow, by our tests."], "structure": {"cell": {"a": 4.727, "c": 14.937}, "sites": [["Zn", "3a", 0, 0, 0], ["Sn", "3b", 0, 0, 0.5], ["B", "6c", 0, 0, 0.2484], ["O", "18f", 0.0047, 0.2935, 0.2483]], "relaxed_in": "r²SCAN", "starting_structure": "a calculated one, made by putting other elements into a structure from the Materials Project or the Crystallography Open Database and relaxing it with the learned potential PET-OMat"}, "values": {"has_imaginary_modes": false, "highest_frequency_cm-1": 1402, "optical_frequencies_at_gamma_cm-1": [168, 168, 179, 226, 226, 250, 250, 260, 337, 366, 366, 382, 382, 432, 484, 651, 651, 677, 677, 710, 738, 942, 950, 1241, 1241, 1242, 1242], "highest_longitudinal_frequency_at_gamma_cm-1": 1402, "frequencies_at_zone_boundary_cm-1": {"q = (0, 0, 3/2)": [88, 88, 135, 135, 169, 192, 242, 242, 253, 253, 311, 314, 367, 367, 382, 382, 455, 478, 662, 662, 666, 666, 758, 769, 947, 948, 1237, 1237, 1246, 1246], "q = (0, 1/2, 1)": [112, 122, 140, 148, 177, 214, 225, 241, 270, 288, 294, 337, 341, 398, 417, 422, 429, 435, 632, 639, 661, 673, 723, 731, 947, 949, 1245, 1273, 1291, 1349], "q = (1/2, 0, 1/2)": [123, 144, 144, 150, 174, 190, 207, 226, 287, 289, 304, 322, 367, 379, 387, 410, 438, 440, 632, 638, 668, 675, 725, 728, 947, 948, 1253, 1267, 1316, 1350]}, "dispersion_cm-1": {"(ζ, 0, 0)": {"ζ = 0": [0, 0, 0, 168, 174, 179, 226, 250, 250, 259, 260, 337, 366, 382, 382, 432, 439, 484, 651, 651, 677, 690, 710, 738, 942, 950, 1241, 1241, 1242, 1402], "ζ = 3/4": [98, 100, 137, 159, 172, 196, 222, 253, 259, 283, 299, 315, 370, 373, 394, 424, 428, 455, 640, 657, 666, 670, 736, 744, 946, 948, 1240, 1262, 1280, 1310], "ζ = 3/2": [112, 122, 140, 148, 177, 214, 225, 241, 270, 288, 294, 337, 341, 398, 417, 422, 429, 435, 632, 639, 661, 673, 723, 731, 947, 949, 1245, 1273, 1291, 1349]}, "(ζ, ζ, 0)": {"ζ = 0": [0, 0, 0, 168, 174, 179, 226, 250, 250, 259, 260, 337, 366, 382, 382, 432, 439, 484, 651, 651, 677, 690, 710, 738, 942, 950, 1241, 1241, 1242, 1402], "ζ = 1/3*": [125, 135, 138, 151, 193, 198, 213, 228, 277, 293, 317, 320, 361, 379, 389, 417, 432, 438, 641, 644, 657, 662, 726, 726, 948, 949, 1264, 1272, 1306, 1346], "ζ = 1/2": [112, 122, 140, 148, 177, 214, 225, 241, 270, 288, 294, 337, 341, 398, 417, 422, 429, 435, 632, 639, 661, 673, 723, 731, 947, 949, 1245, 1273, 1291, 1349]}, "(0, 0, ζ)": {"ζ = 0": [0, 0, 0, 168, 168, 226, 226, 232, 250, 250, 298, 337, 366, 366, 382, 382, 459, 484, 651, 651, 677, 677, 738, 785, 942, 953, 1241, 1241, 1242, 1242], "ζ = 3/4*": [52, 52, 103, 155, 155, 221, 231, 231, 255, 255, 302, 329, 364, 364, 384, 384, 457, 481, 654, 654, 673, 673, 745, 780, 942, 951, 1238, 1238, 1245, 1245], "ζ = 3/2": [88, 88, 135, 135, 169, 192, 242, 242, 253, 253, 311, 314, 367, 367, 382, 382, 455, 478, 662, 662, 666, 666, 758, 769, 947, 948, 1237, 1237, 1246, 1246]}}, "density_of_states": {"bin_width_cm-1": 100, "percent_of_modes": [2, 17, 16, 14, 11, 0, 13, 7, 0, 7, 0, 0, 10, 4, 0]}, "mean_frequency_cm-1": 536, "mean_frequency_by_element_cm-1": {"Zn": 164, "Sn": 208, "B": 904, "O": 530}, "debye_temperature_of_the_mean_frequency_K": 1028, "widest_gap_cm-1": 283, "branch_groups": [{"branches": 18, "range_cm-1": [0, 484], "kinetic_energy_percent": {"O": 59, "Zn": 17, "Sn": 16}}, {"branches": 4, "range_cm-1": [630, 690], "kinetic_energy_percent": {"O": 92}}, {"branches": 2, "range_cm-1": [710, 785], "kinetic_energy_percent": {"B": 67, "O": 33}}, {"branches": 2, "range_cm-1": [942, 953], "kinetic_energy_percent": {"O": 99}}, {"branches": 4, "range_cm-1": [1236, 1402], "kinetic_energy_percent": {"B": 74, "O": 26}}], "zero_point_energy_meV_per_atom": 99.6, "vibrational_free_energy_meV_per_atom": {"50 K": 100, "100 K": 99, "200 K": 93, "298 K": 81, "600 K": 14, "1000 K": -124}, "vibrational_entropy_J_per_K_mol_atoms": {"50 K": 0.6, "100 K": 3.0, "200 K": 8.9, "298 K": 14.4, "600 K": 27.3, "1000 K": 38.7}, "isochoric_heat_capacity_J_per_K_mol_atoms": {"50 K": 1.7, "100 K": 5.6, "200 K": 11.8, "298 K": 15.6, "600 K": 21.1, "1000 K": 23.3}, "isochoric_specific_heat_at_298_K_J_per_g_K": 0.516, "mean_on_site_force_constant_N_per_m": {"Zn": 120, "Sn": 423, "B": 623, "O": 348}, "rms_displacement_along_one_axis_at_298_K_Å": {"Zn": 0.076, "Sn": 0.057, "B": 0.067, "O": 0.073}, "rms_displacement_along_one_axis_at_0_K_Å": {"Zn": 0.042, "Sn": 0.03, "B": 0.05, "O": 0.052}, "rms_displacement_by_axis_at_298_K_Å": {"Zn": {"c": 0.077, "perpendicular to c": 0.075}, "Sn": {"c": 0.061, "perpendicular to c": 0.055}, "B": {"c": 0.074, "perpendicular to c": 0.063}, "O": {"c": 0.084, "perpendicular to c": 0.067}}}, "ground_state": {"method": "r²SCAN", "program": "dft", "energy_above_hull_meV_per_atom": 12, "magnetic_order": "none"}, "notes_on_the_results": {"notes": ["The zone's boundary is listed only where a wave doubles the cell. The softest mode there has 60% of its kinetic energy on Sn and 32% on O, and moves the atoms mostly perpendicular to c. Sn moves furthest."]}, "run_times": {"this_property": ["r²SCAN single point, 51 runs: from 6 s (10 atoms, 128 k-points) to 20 s (20 atoms, 64 k-points) on 4 vCPUs (AMD EPYC), summing to 14 min.", "r²SCAN single point, 60 runs (40 atoms, 32 k-points): 9 to 18 s each on 16 vCPUs (AMD EPYC), summing to 13 min.", "r²SCAN DFPT permittivity and Born charges with their ground state (10 atoms, 100 k-points, further k-points of its own for the field's response): 7 s on 16 vCPUs (AMD EPYC).", "phonopy, phonon spectrum and thermal properties from given force constants (10 atoms): 5 s on 4 vCPUs (AMD EPYC).", "phonopy, phonon density of states from given force constants (10 atoms): 3 s on 4 vCPUs (AMD EPYC).", "phonopy, phonon dispersion from given force constants (10 atoms): 1 s on 4 vCPUs (AMD EPYC).", "Together these used 4.3 vCPU-hours."]}}